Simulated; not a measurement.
{"formula": "Ga2GeTe", "space_group": "I-42d", "property": "point defect", "of": {"defect": "interstitial H"}, "method": {"name": "r²SCAN+rVV10 supercell at one k-point, searched from several starting structures in PBEsol, corrected for its size, and set against HSE06's band edges", "program": "VASP 6.6.1, with our DFT code for the band edges and the permittivity, and pydefect 0.10.1 for the correction", "known_error": "Hydrogen's levels were 0.07 eV from measured ones on average in eight semiconductors; formation energies were 0.5 eV off for Schottky and Frenkel pairs, nearly all in halides, and a like calculation of neutral oxygen vacancies was 0.8 eV off."}, "notes": ["Charges from +1 to −1 were calculated, in a supercell of 48 atoms whose images lie 11.1 Å apart. There, at one mean-value k-point, away from Γ, VASP relaxed twelve defect structures with PBEsol, and then, with r²SCAN+rVV10, the best at each charge that the defect held. A relaxation stops, often at its first step in the second functional, once it is predicted to gain under 4 meV more in the first or 8 meV in the second, and that gain is counted. One that runs out of steps may have up to 50 meV left. The size correction (after Kumagai and Oba) uses a static permittivity of 15.7 to 16.3 by axis.", "H₂ is taken as no richer than at 1000 K and 1 bar, and all else is at 0 K.", "Only its likeliest places were calculated, so a lower one may have been missed. Only the nearest neighbours are listed, so longer bonds may be left out.", "The remaining notes are on the crystal's structure and ground state.", "Without spin–orbit coupling, a narrow gap in r²SCAN+rVV10 of a compound of Sb, Te, Hg or Tl can be too wide as well as too narrow.", "With spin–orbit coupling a gap in r²SCAN+rVV10 is usually too narrow, so it needn't be nearer the real one than the gap without."], "values": {"host_band_gap_eV": 1.13, "stable_charges": [1, -1], "transition_levels": [{"charges": "+1/-1", "above_valence_band_eV": 0.5, "below_conduction_band_eV": 0.63}], "formation_energy_with_fermi_level_at_valence_band_top_eV": {"+1": 1.18, "-1": 2.18}, "formation_energy_with_fermi_level_in_mid_gap_eV": 1.62, "growth_for_these_energies": {"favours_the_defect": "most", "chemical_potentials_from_elements_at_0_K_eV": {"H": -0.71}, "in_equilibrium_with": ["H₂ gas at 1000 K and 1 bar"]}}, "structure": {"cell": {"a": 5.934, "c": 11.879}, "sites": [["Ga", "8d", 0.2056, 0.25, 0.125], ["Ge", "4a", 0, 0, 0], ["Te", "4b", 0, 0, 0.5]], "relaxed_in": "r²SCAN+rVV10", "starting_structure": "a calculated one from the Alexandria database"}, "ground_state": {"method": "r²SCAN+rVV10", "program": "our DFT code", "energy_above_hull_meV_per_atom": 0, "magnetic_order": "none"}, "notes_on_the_results": {"notes": ["Aligned by the mean electrostatic potential, HSE06's valence-band top lies 0.13 eV below r²SCAN+rVV10's, and its conduction-band bottom 0.23 eV above r²SCAN+rVV10's, whose gap is 0.77 eV with the supercell's settings. These values leave out spin–orbit coupling, which narrows the ground state's gap by 0.17 eV. Unless it is said below, a deep level stays put while those edges move, so its depth changes by that edge's shift.", "The level (+1/−1) takes more than one electron at once (negative U), and there the charge 0 lies 0.49 eV higher by a hydrogen-like estimate.", "At a charge of +1, it has 1 Ge at 1.62 Å and 1 Ga at 1.70 Å. At a charge of −1, it has 2 Ga at 1.75 to 1.80 Å."]}, "run_times": {"this_property": ["Our DFT code, r²SCAN single point, 2 runs (8 atoms): 12 s (75 k-points) and 16 s (200 k-points) on 4 vCPUs (Intel Xeon).", "Our DFT code, r²SCAN single point with band energies, 3 runs (8 atoms): from 6 s (5×5×5 k-mesh, bands at 4 k-points) to 23 s (147 k-points, bands at 3 k-points) on 4 vCPUs, summing to 51 s.", "Our DFT code, HSE06 single point with band energies (8 atoms, 75 k-points, bands at 3 k-points): 58 s on 16 vCPUs (AMD EPYC).", "Our DFT code, r²SCAN DFPT Γ-point phonons, permittivity and Born charges with their ground state (8 atoms, 200 k-points, further k-points of its own for the field's response): 3.3 min on 4 vCPUs (AMD EPYC 9R45).", "pydefect, finite-size charge corrections, 12 runs: 2 s each on 4 vCPUs, summing to 24 s.", "Its runs, timed or not, include those on the perfect crystal, and any on an element, but not those behind its hull of competing phases."]}}